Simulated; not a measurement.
{"film": "amorphous In–Ga oxide (In:Ga = 2:1)", "defect": "one added H", "series": "Added H atoms in amorphous In–Ga oxide (In:Ga = 2:1), from site to site", "method": "Plane-wave PAW DFT in our DFT code, at the one k-point (¼, ¼, ¼) and at the film's own fixed lattice. r²SCAN found the structures, with the middle of a smooth cutoff at 330 eV in the searches and then at 540 eV. HSE06, DD-PBE0 and HISS are single points at those structures, at 510 eV. DD-PBE0 has 1/ε∞ = 0.259 of exact exchange, by the film's calculated ε∞, and HISS is a double range-separated hybrid. An even number of electrons was relaxed without spin, and then tested for a lower magnetic state in r²SCAN, but in the hybrids only at saddles with a narrow gap. \"HSE06, relaxed\" is no single point, but has each structure converged again in HSE06. At each charge DFT relaxed starting structures about the site, and for a full shell that stayed there a learned potential proposed more. The lowest form at the site was taken, which needn't be the lowest in the cell. Where hops were searched, it then settled, step by step, into any lower minimum that it reaches with its electrons kept, either over less than 0.2 eV or, if that minimum is no hop away, by a way no higher than its lowest hop. Values are for the settled form unless they say otherwise. H was searched throughout one sphere, of radius 3.5 Å about an O, so its forms lie at different places. At +1 it's a hydroxyl. At −1 it was searched as H⁻ on metal, and separately as a hydroxyl beside two electrons that metals trap within 4.2 Å of the H, and a level takes the lower of those in each method unless it says otherwise. That second search mostly began by drawing two metals together as the O between them made way. It had no learned potential, hops or settling, so how fast its form arises is unknown, and charge 0 wasn't started from it. A hop moves an O or H by over 1.5 Å to another site, or changes what an H is bonded to. It keeps any trapped electrons at every minimum and saddle on its way, and in r²SCAN has a barrier back of at least 0.15 eV. Its barrier is r²SCAN's highest saddle over the start, with no zero-point energy or correction for images. Where it has several, those within 0.1 eV of that one were tested too, and some lower ones, as where its prefactor is large. Its rate adds the waiting time over any of them that lengthens the wait by a quarter or more in some method. An untested one may still be the slowest. A rate is along that one way, and counts no time in any minimum but the start. A hop's end may fall further. A single hop may be undone, so these aren't the activation energies of diffusion. Climbing-image nudged elastic bands (NEBs) ran towards the likeliest neighbouring minima. A saddle was sought at each hump, and any that converged was relaxed down both sides, until saddles, or NEBs with no hump, joined the two ends, or a few rounds had run. The lowest hops found are given, with each sort of end in turn. Rates are from harmonic transition-state theory with quantum modes and no thermal expansion, times Skodje and Truhlar's tunnelling factor for a parabolic barrier. A prefactor is one saddle's rate divided by exp(−barrier/kT), so it includes the zero-point energy, which the barrier leaves out. Every method's rate has r²SCAN's prefactor, in which any other mode within 15 cm⁻¹ of zero counts as 15. The modes are the whole cell's, at the lower cutoff. Structures and charges are r²SCAN's. In, Ga and Zn count as bonded to O within 2.65, 2.35 and 2.5 Å, and to H within 2.45, 2.2 and 2.25. A bond to O is broken or made if it passes that by 0.15 Å on both sides. Coordinates are in Å from the O, the vacant site, the H or the middle of two H.", "film's_making": "The film is modelled by 8 cubic, periodic and stoichiometric cells of 180 atoms, with no surface and no hydrogen of their own. A learned potential cooled each from a melt, at 10 K/ps from 1,900 to 700 K, at no pressure. r²SCAN relaxed the cells to zero pressure, though a cube keeps a shear stress of about 1 GPa, and aged them: it put a vacancy (neutral, and +2) or a proton at each O, or a hydride beside each metal atom, relaxed, undid that and relaxed again, and kept any form that was over 0.04 eV lower with no O–O or metal–metal bond. A wider search can still find lower ones. A sputtered or ALD film isn't made so, and its structure may differ.", "known_errors": "At 34 sites r²SCAN's search was repeated with twice the effort and another seed. Of their 50 lowest barriers, 37 stayed within 0.05 eV. The rest moved by a median of 24%, and three several-fold, mostly as the defect began in another form. At the full cutoff and with opposite finite differences, 12 hops' r²SCAN prefactors moved by 0.08 of a decade (root mean square; 20%), but the harmonic approximation itself wasn't tested. Converged again in cells eight times as large, in r²SCAN at the lower cutoff, 61 barriers moved by 0.10 eV (root mean square; 12% of their mean), and most where the defect rearranges the film widely. Nine more had saddles whose filled level lay over r²SCAN's conduction edge or within 0.3 eV of it, and at least four of those ionised. Even with their electrons kept at the defect, the nine fell by 25% on average (17% in HSE06 at those structures), and two by over 75%. At the same structures, 31 r²SCAN barriers differed in VASP by 0.05 eV (root mean square; 6%). Against the RPA at the same structures, 36 barriers of defects with H were on average 12% lower in r²SCAN, and 7 to 8% in HSE06 and DD-PBE0, while HISS's scattered by 12%. For 24 of bare vacancies, the root mean square difference was 5% in HSE06 and DD-PBE0, 10% in r²SCAN and 14% in HISS. ", "lab_check": "We found no measurement of single hops in a film, or of H⁻'s, so only H⁺'s long-range diffusion was tested. For H⁺ in crystalline In₂O₃, HSE06's diffusivity at 450 °C was 6 times the measured one, within our bar of 30 times, but its activation energy was 44% (0.21 eV) too high, which misses our bar of 25%. In amorphous InGaZnO₄, HSE06's diffusivity (a geometric mean of eight cells) was off from four measured ones by a factor of 12 (from the logarithms' root mean square), within the bar of 30, being about 12 times too low at 100 °C and 19 times too high at 400. Its activation energy was 54% (0.44 eV) over the slope through those four, which misses the bar of 25%, and the other methods' were 46 to 68% over. The search was widened after the first comparison, in which HSE06 had a factor of 14 and 61%. The four are from one study, by way of a later paper's figure, of films rich in H whose ratio we took to be 1:1:1, and don't lie on one line: deuterium's slope up to 200 °C is 0.89 eV, and H's from 300 °C is 1.29. In crystalline ZnO, where we set no bar as measured slopes disagree, HSE06's diffusivity at 300 °C was about 85 times two measured ones, which traps may lower. Models of films' anneals and transistors' drift that were built on like calculations have missed their tests against measurements.", "cell": {"atoms": "In48 Ga24 O108", "side_Å": 13.28, "film's_density_g/cm³": 6.44}, "site": "cell 6, site 120, an O that was chosen at random, apart from its cell's others", "charges": [{"charge": "+1", "start": {"hydrogen_is": "a hydroxyl", "hydrogen": [{"nearest_O_Å": 0.992, "next_O_Å": 1.8, "between_those_O_Å": 2.77, "nearest_O's_metals": "In at 2.09 Å (5 O), In at 2.14 Å (6 O), In at 2.55 Å (6 O)", "Bader_charge_e": 0.62}]}, "search": "16 relaxations at neighbouring places, 29 NEBs and 36 saddles", "hops": [{"hop": "the proton moves to another O", "saddles_on_the_way": 1, "H_moves_Å": [1.35], "film's_change": {"furthest_move": "In by 0.60 Å", "move_over_0.5_Å": "1 In", "bonds_broken": "1 In–O"}, "saddle": {"its_unstable_mode_moves_most": "H", "hydrogen": [{"nearest_O_Å": 1.239, "next_O_Å": 1.26, "between_those_O_Å": 2.47, "nearest_O's_metals": "Ga at 2.05 Å (5 O), In at 2.20 Å (6 O), In at 2.22 Å (5 O)", "Bader_charge_e": 0.61}], "atoms_within_3.5_Å_of_the_moving_H_xyz": "H 0.00 0.00 0.00; O 0.49 -0.19 -1.12; O -0.22 0.49 1.14; In 1.79 1.07 0.99; O 0.54 2.38 -0.53; O -1.71 -1.85 -0.22; In -1.23 -1.12 -2.14; Ga 0.50 1.56 -2.19; O 2.42 -0.88 1.25; In -1.19 2.65 0.84; O -2.68 1.41 0.12; In -0.86 -0.37 2.94; In 1.93 -1.74 -1.77; O -1.13 0.99 -2.92; O 0.21 -2.93 -1.75", "imaginary_wavenumber_cm⁻¹": 1180}, "end": {"hydrogen_is": "a hydroxyl", "hydrogen": [{"nearest_O_Å": 0.989, "next_O_Å": 1.93, "between_those_O_Å": 2.83, "nearest_O's_metals": "Ga at 2.14 Å (5 O), In at 2.23 Å (5 O), In at 2.24 Å (6 O)", "Bader_charge_e": 0.62}]}, "end_over_the_start_eV": {"r²SCAN": 0.57, "HSE06": 0.56, "DD-PBE0": 0.56, "HISS": 0.55, "HSE06, relaxed": 0.56}, "barrier_eV": {"r²SCAN": 0.82, "HSE06": 0.88, "DD-PBE0": 0.89, "HISS": 0.98, "HSE06, relaxed": 0.88}, "barrier's_range_across_methods": {"eV": 0.15, "percent_of_their_mean": 17}, "repeats": [{"method": "r²SCAN in VASP 6.6.1, with its usual PAW potentials (In_d, Ga_d, Zn, O and H), at 600 eV and at the same k-point and structures. Where a filled level lies within 0.5 eV of the conduction edge, the lower of a singlet and a triplet is taken. A charged cell's PBEsol start warns of BRMIX, as it begins from neutral atoms.", "barrier_eV": 0.81}], "zero-point_change_eV": -0.13, "rates": {"100 °C": {"prefactor_THz": 950.0, "log10_of_the_rate_per_second": {"r²SCAN": 3.8, "HSE06": 3.1, "DD-PBE0": 3.0, "HISS": 1.8, "HSE06, relaxed": 3.1}, "range_in_decades": 2.0, "H's_rate_over_D's": 5.3}, "250 °C": {"prefactor_THz": 240.0, "log10_of_the_rate_per_second": {"r²SCAN": 6.4, "HSE06": 5.9, "DD-PBE0": 5.8, "HISS": 5.0, "HSE06, relaxed": 5.9}, "range_in_decades": 1.5, "H's_rate_over_D's": 3.2}, "400 °C": {"prefactor_THz": 120.0, "log10_of_the_rate_per_second": {"r²SCAN": 7.9, "HSE06": 7.5, "DD-PBE0": 7.4, "HISS": 6.8, "HSE06, relaxed": 7.5}, "range_in_decades": 1.1, "H's_rate_over_D's": 2.5}}}, {"hop": "the proton moves to another O", "saddles_on_the_way": 2, "H_moves_Å": [2.86], "film's_change": {"furthest_move": "O by 0.31 Å"}, "saddle": {"its_unstable_mode_moves_most": "H", "hydrogen": [{"nearest_O_Å": 1.242, "next_O_Å": 1.27, "between_those_O_Å": 2.49, "nearest_O's_metals": "In at 2.10 Å (5 O), In at 2.15 Å (6 O), In at 2.38 Å (6 O)", "Bader_charge_e": 0.59}], "atoms_within_3.5_Å_of_the_moving_H_xyz": "H 0.00 0.00 0.00; O -0.46 0.15 -1.15; O 0.27 -0.34 1.19; Ga -1.42 -1.16 1.54; In -0.10 -1.89 -1.52; In 0.06 1.74 1.77; O -2.00 0.96 1.14; O -1.53 -2.31 0.05; In -2.33 1.20 -0.96; O 0.68 2.72 0.12; O 1.16 -0.93 -3.10; O 3.36 0.92 -0.19; In -0.09 0.88 -3.38", "imaginary_wavenumber_cm⁻¹": 1196}, "end": {"hydrogen_is": "a hydroxyl", "hydrogen": [{"nearest_O_Å": 0.967, "next_O_Å": 2.95, "between_those_O_Å": 3.64, "nearest_O's_metals": "Ga at 2.10 Å (5 O), In at 2.26 Å (5 O), In at 2.31 Å (6 O)", "Bader_charge_e": 0.58}]}, "end_over_the_start_eV": {"r²SCAN": 0.67, "HSE06": 0.68, "DD-PBE0": 0.68, "HISS": 0.68, "HSE06, relaxed": 0.68}, "barrier's_range_across_methods": {"eV": 0.13, "percent_of_their_mean": 10}, "zero-point_change_eV": -0.13, "rates": {"100 °C": {"prefactor_THz": 1700.0, "log10_of_the_rate_per_second": {"r²SCAN": -1.5, "HSE06": -1.9, "DD-PBE0": -2.1, "HISS": -3.3, "HSE06, relaxed": -1.8}, "range_in_decades": 1.8, "H's_rate_over_D's": 6.6}, "250 °C": {"prefactor_THz": 350.0, "log10_of_the_rate_per_second": {"r²SCAN": 2.6, "HSE06": 2.3, "DD-PBE0": 2.2, "HISS": 1.3, "HSE06, relaxed": 2.4}, "range_in_decades": 1.3, "H's_rate_over_D's": 3.4}, "400 °C": {"prefactor_THz": 170.0, "log10_of_the_rate_per_second": {"r²SCAN": 5.0, "HSE06": 4.7, "DD-PBE0": 4.6, "HISS": 4.0, "HSE06, relaxed": 4.8}, "range_in_decades": 1.0, "H's_rate_over_D's": 2.5}}}, {"hop": "the proton moves to another O", "saddles_on_the_way": 2, "at_the_highest": "H turns on its O", "H_moves_Å": [3.43], "film's_change": {"furthest_move": "O by 0.44 Å", "bonds_broken": "1 In–O"}, "saddle": {"its_unstable_mode_moves_most": "H", "hydrogen": [{"nearest_O_Å": 0.97, "next_O_Å": 2.0, "between_those_O_Å": 2.77, "nearest_O's_metals": "In at 2.11 Å (5 O), In at 2.18 Å (5 O)", "Bader_charge_e": 0.53}], "imaginary_wavenumber_cm⁻¹": 644}, "end": {"hydrogen_is": "a hydroxyl", "hydrogen": [{"nearest_O_Å": 0.983, "next_O_Å": 2.21, "between_those_O_Å": 2.76, "nearest_O's_metals": "In at 2.19 Å (5 O), In at 2.19 Å (5 O), In at 2.38 Å (5 O)", "Bader_charge_e": 0.6}]}, "end_over_the_start_eV": {"r²SCAN": 0.36, "HSE06": 0.31, "DD-PBE0": 0.31, "HISS": 0.26, "HSE06, relaxed": 0.3}, "barrier_eV": {"r²SCAN": 1.33, "HSE06": 1.28, "DD-PBE0": 1.28, "HISS": 1.24, "HSE06, relaxed": 1.28}, "barrier's_range_across_methods": {"eV": 0.1, "percent_of_their_mean": 8}, "zero-point_change_eV": 0.0, "rates": {"100 °C": {"prefactor_THz": 27.0, "log10_of_the_rate_per_second": {"r²SCAN": -4.6, "HSE06": -3.8, "DD-PBE0": -3.8, "HISS": -3.3, "HSE06, relaxed": -3.8}, "range_in_decades": 1.3, "H's_rate_over_D's": 1.4}, "250 °C": {"prefactor_THz": 29.0, "log10_of_the_rate_per_second": {"r²SCAN": 0.6, "HSE06": 1.1, "DD-PBE0": 1.1, "HISS": 1.6, "HSE06, relaxed": 1.2}, "range_in_decades": 0.9, "H's_rate_over_D's": 1.3}, "400 °C": {"prefactor_THz": 31.0, "log10_of_the_rate_per_second": {"r²SCAN": 3.5, "HSE06": 3.9, "DD-PBE0": 3.9, "HISS": 4.2, "HSE06, relaxed": 3.9}, "range_in_decades": 0.7, "H's_rate_over_D's": 1.3}}}]}, {"charge": "−1", "start": {"hydrogen_is": "H on metal", "hydrogen": [{"nearest_O_Å": 2.4, "its_metals": "In at 1.84 Å (5 O), In at 1.98 Å (5 O)", "Bader_charge_e": -0.43}]}, "search": "64 relaxations at neighbouring places, 22 NEBs and 29 saddles", "ionising": "It can give electrons to the conduction band, as it becomes a hydroxyl. In r²SCAN the lowest such way found has its top 0.73 eV over the start. That is only an upper bound, and has no rate, since the band lies well over its true edge at this k-point.", "hops": [{"hop": "H moves among the metals", "saddles_on_the_way": 1, "film's_change": {"furthest_move": "O by 0.55 Å", "move_over_0.5_Å": "1 O", "bonds_broken": "1 In–O and 1 Ga–O"}, "saddle": {"its_unstable_mode_moves_most": "H", "hydrogen": [{"nearest_O_Å": 2.52, "its_metals": "In at 1.89 Å (4 O), In at 2.43 Å (4 O)", "Bader_charge_e": -0.43}], "imaginary_wavenumber_cm⁻¹": 396}, "end": {"hydrogen_is": "H on metal", "hydrogen": [{"nearest_O_Å": 2.412, "its_metals": "In at 1.85 Å (4 O), In at 2.02 Å (4 O)", "Bader_charge_e": -0.42}]}, "end_over_the_start_eV": {"r²SCAN": 0.26, "HSE06": 0.21, "DD-PBE0": 0.2, "HISS": 0.14, "HSE06, relaxed": 0.21}, "barrier_eV": {"r²SCAN": 0.42, "HSE06": 0.43, "DD-PBE0": 0.44, "HISS": 0.46, "HSE06, relaxed": 0.44}, "barrier's_range_across_methods": {"eV": 0.04, "percent_of_their_mean": 9}, "repeats": [{"method": "r²SCAN in VASP 6.6.1, with its usual PAW potentials (In_d, Ga_d, Zn, O and H), at 600 eV and at the same k-point and structures. Where a filled level lies within 0.5 eV of the conduction edge, the lower of a singlet and a triplet is taken. A charged cell's PBEsol start warns of BRMIX, as it begins from neutral atoms.", "barrier_eV": 0.44}], "zero-point_change_eV": -0.05, "rates": {"100 °C": {"prefactor_THz": 26.0, "log10_of_the_rate_per_second": {"r²SCAN": 7.7, "HSE06": 7.5, "DD-PBE0": 7.5, "HISS": 7.2, "HSE06, relaxed": 7.5}, "range_in_decades": 0.6, "H's_rate_over_D's": 1.8}, "250 °C": {"prefactor_THz": 19.0, "log10_of_the_rate_per_second": {"r²SCAN": 9.2, "HSE06": 9.1, "DD-PBE0": 9.1, "HISS": 8.8, "HSE06, relaxed": 9.1}, "range_in_decades": 0.4, "H's_rate_over_D's": 1.6}, "400 °C": {"prefactor_THz": 17.0, "log10_of_the_rate_per_second": {"r²SCAN": 10.1, "HSE06": 10.0, "DD-PBE0": 10.0, "HISS": 9.8, "HSE06, relaxed": 9.9}, "range_in_decades": 0.3, "H's_rate_over_D's": 1.5}}}, {"hop": "from H on metal to a hydroxyl", "saddles_on_the_way": 2, "H_moves_Å": [3.06], "film's_change": {"furthest_move": "O by 1.47 Å", "move_over_0.5_Å": "4 O", "bonds_broken": "1 Ga–O", "bonds_made": "1 In–O and 1 Ga–O"}, "saddle": {"its_unstable_mode_moves_most": "H", "hydrogen": [{"nearest_O_Å": 1.533, "its_metals": "In at 1.75 Å (4 O), In at 2.05 Å (5 O)", "Bader_charge_e": -0.15}], "imaginary_wavenumber_cm⁻¹": 815}, "end": {"hydrogen_is": "a hydroxyl", "hydrogen": [{"nearest_O_Å": 1.002, "next_O_Å": 1.67, "between_those_O_Å": 2.61, "Bader_charge_e": 0.62}], "trapped_electrons": {"of_the_highest_filled_level": "In with 4 O has 17% (and gains 0.47 e), In with 4 O has 16% (and gains 0.45 e)", "closest_of_those_metals": "In–In at 2.95 Å, against 3.46 in the perfect film"}}, "end_over_the_start_eV": {"r²SCAN": -0.03, "HSE06": 0.04, "DD-PBE0": 0.08, "HISS": 0.46, "HSE06, relaxed": 0.04}, "barrier's_range_across_methods": {"eV": 0.38, "percent_of_their_mean": 22}, "zero-point_change_eV": -0.1, "rates": {"100 °C": {"prefactor_THz": 730.0, "log10_of_the_rate_per_second": {"r²SCAN": -6.0, "HSE06": -7.4, "DD-PBE0": -7.8, "HISS": -11.1, "HSE06, relaxed": -7.5}, "range_in_decades": 5.1, "H's_rate_over_D's": 2.1}, "250 °C": {"prefactor_THz": 390.0, "log10_of_the_rate_per_second": {"r²SCAN": -0.3, "HSE06": -1.3, "DD-PBE0": -1.5, "HISS": -3.9, "HSE06, relaxed": -1.4}, "range_in_decades": 3.6, "H's_rate_over_D's": 1.7}, "400 °C": {"prefactor_THz": 300.0, "log10_of_the_rate_per_second": {"r²SCAN": 2.9, "HSE06": 2.1, "DD-PBE0": 1.9, "HISS": 0.1, "HSE06, relaxed": 2.1}, "range_in_decades": 2.8, "H's_rate_over_D's": 1.6}}, "notes": ["At the end, in r²SCAN, the highest filled level lies over the conduction edge or within 0.3 eV of it, so in a larger cell the band may take its electrons."]}]}], "note_on_the_runs": "A run of rough relaxations has up to four, with the time of all and the steps of the longest.", "run_times": ["rough r²SCAN relaxations of a search, in our DFT code, 22 runs (181 atoms): 138 to 738 s each on 8 vCPUs (AMD EPYC).", "rough r²SCAN bands, with their saddles and descents, in our DFT code, 51 runs (181 atoms): 108 to 2,874 s each on 8 vCPUs (AMD EPYC).", "r²SCAN saddle search and single point, in our DFT code, 6 runs (181 atoms): 199 to 359 s each on 8 vCPUs (AMD EPYC).", "single points in HSE06, DD-PBE0, HISS, with the search for lower states, in our DFT code, 10 runs (181 atoms): 38 to 48 s each on one H200.", "HSE06 saddle search and single point, in our DFT code, 5 runs (181 atoms): 28 to 31 s each on one H200.", "r²SCAN relaxation and single point, in our DFT code, 5 runs (181 atoms): 168 to 321 s each on 8 vCPUs (AMD EPYC).", "HSE06 relaxation and single point, in our DFT code, 5 runs (181 atoms): 21 to 28 s each on one H200.", "the whole cell's rough r²SCAN force constants, by finite differences, in our DFT code, 7 runs (181 atoms): 190 to 223 s each on one H200."]}